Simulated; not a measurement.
{"material": "amorphous SiO₂/largely crystalline HfO₂ with an oxide layer of 50% Be and 50% In", "family": "dipole layers between amorphous silica and largely crystalline hafnia", "design": {"dopant": "Be", "codopant": "In", "share": 50}, "added_cations_1e14_per_cm2": {"Be": 3.63, "In": 3.63}, "method": "Learned potentials made this structure. NEP89 quenched the two films, and PET-MAD relaxed them, and then, with every mass set to 25 u, melted the middle of the stack at 5000 K, held it at 3200 K for 4.5 ps, cooled it to 1400 K in 9 ps and then to 100 K, and relaxed it. r²SCAN at 500 eV (PAW, Γ point, dipole correction) then relaxed it for up to 12 steps, towards 0.12 eV/Å. Atoms tagged 0 stayed where the potentials put them, and those tagged 2 moved as one body. The undoped stacks' and crystalline oxides' values were calculated beforehand in the DFT code, with the same PAW files. A threshold shift is the vacuum step of a blank, which is the same stack with a layer of HfO₂, less this stack's.", "check_against_measurements": "This method missed its check: for six elements, differences between mean shifts were 0.32 V off, where 0.25 was allowed and predicting no change gives 0.44. That supports a large change's direction, and not its size. The other quantities are unchecked. No measured shift was compared for Be. No measured shift was compared for In.", "limits": "There is no silicon channel, gate metal or fixed charge, and the layer was put at the interface by hand. The potentials have no explicit long-range electrostatics. PET-MAD's energies favour large dipoles more than r²SCAN's do, so it probably exaggerates differences between layers. The slab's free faces can set its gap. The melt's height is fixed by an assumed volume for each oxide, which the added thickness mostly repeats.", "note": "This is one small glass. Its step scatters from glass to glass by 0.6 to 1.2 V, depending on the layer, so only the mean of many is a prediction. A state's shares are as the DFT code divides it among the atoms, and another division would give other shares.", "zero_of_the_shifts": "The blank only adds HfO₂ to HfO₂, which should shift nothing, yet its vacuum step lies 0.26 ± 0.05 V from that of the stack with no layer, for an unknown cause. So the zero of these shifts is unsure by about that much, and those from the blank were mostly more negative than the measured ones. This layer's mean shift is negative from the blank and positive from the stack with no layer, so the calculation doesn't show which way it moves a threshold.", "threshold_shift_of_all_cells_V": {"mean": -0.078, "standard_error": 0.077, "cells": 125, "mean_from_the_stack_with_no_layer": 0.182}, "r2SCAN": {"vacuum_step_hafnia_less_silica_eV": -1.165, "slab_gap_eV": 3.108, "highest_filled_state_shares": {"O": 0.95, "Si": 0.0, "Hf": 0.05, "Be": 0.0, "In": 0.0}, "lowest_empty_state_shares": {"O": 0.54, "Si": 0.04, "Hf": 0.02, "Be": 0.01, "In": 0.38}, "threshold_shift_V": -0.741, "largest_force_left_eV_per_angstrom": 0.111, "dopants": {"Be": {"effective_coordination_number": 3.07, "oxygen_bond_angstrom": 1.565, "share_of_its_oxygens_on_Si": 0.58, "share_of_its_oxygens_on_Hf": 0.42}, "In": {"effective_coordination_number": 4.41, "oxygen_bond_angstrom": 2.099, "share_of_its_oxygens_on_Si": 0.36, "share_of_its_oxygens_on_Hf": 0.5}}, "Si_O_Si_bridges": 43, "oxygens_on_one_Si": 10, "O_O_bonds": 0}, "structure_from_the_learned_potentials": {"cell_angstrom": [10.5, 10.5, 29.0], "elements": "O O O O O Si O Si O O O O Si O Si O Si O Si O O O O Si O Si Si Si O Si O O O Si O Si Si O Si Si O O Si O O Si O Si O O O O O O O Si Si O O O O Si O O O O O O Si O O Si O Hf O O O O Hf Hf O O Hf O O Hf O O Hf O Hf O O O O O Hf O Hf O O O O O O O Hf O O O Hf Hf Hf O O Hf O Hf Hf O O O Hf Hf Hf O O O O O O Hf Hf Hf O O Hf O O O O O O Hf Be In Be In O O O O O Be O In Be In O O O O", "tags": "000101110101011001100000000101101110000000101101110011000101111110111101122221211211221121212222121122221221211221121212221111222112111211111212111111111111111111", "positions_angstrom": [[1.98, 3.914, 8.241], [7.871, 2.614, 8.359], [5.545, 5.747, 6.863], [4.912, 8.029, 10.624], [4.013, 0.08, 6.283], [1.342, 1.401, 12.312], [3.291, 5.845, 10.054], [1.989, 5.922, 11.041], [9.98, 6.447, 5.482], [8.464, 2.522, 13.755], [4.756, 4.007, 8.631], [5.076, 10.175, 12.158], [0.583, 4.335, 8.971], [6.97, 9.453, 10.493], [4.073, 8.972, 11.645], [0.914, 9.46, 9.221], [7.845, 2.907, 6.744], [10.312, 1.134, 12.687], [2.041, 10.492, 9.789], [8.814, 4.104, 6.223], [8.344, 1.584, 5.909], [6.611, 7.559, 8.54], [1.002, 4.284, 5.828], [5.262, 9.753, 6.899], [1.362, 9.98, 6.707], [8.335, 0.04, 6.431], [10.143, 5.045, 6.322], [8.754, 1.567, 12.52], [5.351, 8.254, 6.276], [6.751, 8.336, 14.81], [7.732, 0.315, 12.625], [2.798, 0.661, 8.535], [8.243, 6.901, 11.005], [6.666, 9.77, 12.088], [2.282, 0.473, 13.29], [9.176, 7.733, 6.12], [5.084, 4.227, 7.061], [10.095, 8.07, 7.417], [2.203, 3.553, 6.653], [0.196, 9.522, 7.772], [6.27, 3.27, 6.494], [4.989, 9.603, 8.486], [3.237, 3.777, 12.57], [9.394, 0.018, 7.686], [8.53, 2.034, 10.971], [4.536, 4.77, 10.045], [2.123, 1.965, 6.348], [6.17, 5.561, 13.814], [6.737, 8.552, 13.176], [4.7, 5.983, 13.558], [6.756, 10.362, 6.77], [8.835, 9.25, 5.502], [5.331, 8.541, 15.595], [3.43, 8.14, 12.853], [10.26, 2.956, 9.144], [2.582, 0.539, 6.936], [6.294, 7.138, 6.993], [2.937, 9.625, 10.755], [7.734, 7.048, 6.312], [5.933, 5.518, 10.353], [8.309, 4.448, 10.215], [7.41, 5.522, 11.021], [4.054, 3.193, 13.851], [2.57, 5.32, 12.5], [1.452, 1.149, 10.724], [10.331, 5.324, 7.924], [4.157, 3.69, 11.227], [0.858, 4.935, 10.429], [8.72, 2.975, 9.689], [1.869, 2.91, 12.542], [3.7, 4.014, 6.245], [5.904, 8.667, 9.509], [7.275, 0.925, 17.896], [1.836, 7.344, 21.991], [5.333, 0.661, 23.518], [0.085, 0.975, 21.692], [5.332, 3.468, 23.456], [1.994, 4.868, 19.316], [8.836, 2.094, 21.986], [5.425, 2.034, 17.85], [4.052, 3.385, 18.046], [1.833, 0.662, 23.514], [3.41, 6.515, 19.159], [7.024, 6.668, 14.734], [5.337, 8.722, 23.465], [5.336, 7.346, 21.995], [10.247, 9.192, 16.941], [1.653, 9.82, 18.694], [3.586, 10.01, 23.09], [1.67, 7.341, 19.942], [0.087, 10.012, 23.088], [8.594, 3.333, 16.23], [3.585, 0.976, 21.698], [8.836, 5.909, 23.516], [5.331, 5.908, 23.518], [7.089, 8.754, 21.513], [2.093, 3.138, 18.102], [0.085, 6.228, 21.696], [8.75, 2.474, 18.089], [4.148, 0.267, 17.694], [1.834, 5.908, 23.512], [3.585, 6.229, 21.696], [1.832, 3.469, 23.451], [7.085, 6.229, 21.703], [2.963, 6.986, 17.257], [3.579, 3.498, 21.501], [0.083, 4.758, 23.081], [2.336, 1.736, 19.72], [0.085, 8.749, 21.51], [8.634, 1.626, 19.963], [0.064, 5.495, 19.641], [3.581, 4.758, 23.082], [5.334, 2.094, 21.989], [7.898, 9.07, 15.567], [4.117, 8.522, 18.931], [7.087, 10.012, 23.094], [6.785, 3.48, 18.496], [1.834, 2.093, 21.982], [7.401, 0.12, 19.713], [1.838, 8.72, 23.46], [8.834, 3.47, 23.455], [0.08, 3.5, 21.498], [1.091, 6.226, 16.204], [3.886, 8.828, 16.907], [0.064, 8.583, 18.893], [9.156, 4.274, 19.024], [7.083, 3.503, 21.503], [7.085, 0.979, 21.704], [8.837, 8.721, 23.468], [9.779, 5.98, 15.402], [0.145, 6.708, 18.014], [7.083, 4.759, 23.087], [7.192, 5.331, 19.367], [3.41, 0.023, 19.6], [5.351, 1.039, 19.821], [8.84, 0.662, 23.515], [8.095, 5.25, 15.974], [0.196, 2.157, 18.117], [5.346, 6.172, 19.728], [8.856, 6.666, 19.984], [1.492, 4.464, 16.67], [3.594, 8.752, 21.508], [8.825, 9.373, 19.335], [8.836, 7.348, 21.996], [8.861, 2.17, 15.186], [3.389, 1.25, 14.956], [3.302, 6.632, 13.533], [0.818, 0.482, 16.931], [7.427, 6.061, 17.588], [2.161, 6.916, 14.626], [9.409, 0.883, 15.894], [5.214, 1.972, 15.755], [1.242, 7.284, 11.364], [5.297, 3.206, 14.847], [2.55, 9.764, 15.67], [1.723, 8.887, 13.896], [9.07, 9.843, 16.054], [9.811, 7.58, 12.002], [2.167, 1.912, 16.402], [7.121, 5.133, 12.58], [6.324, 4.353, 14.918], [10.263, 8.822, 13.452]]}, "structure_after_r2SCAN": {"cell_angstrom": [10.5, 10.5, 29.0], "elements": "O O O O O Si O Si O O O O Si O Si O Si O Si O O O O Si O Si Si Si O Si O O O Si O Si Si O Si Si O O Si O O Si O Si O O O O O O O Si Si O O O O Si O O O O O O Si O O Si O Hf O O O O Hf Hf O O Hf O O Hf O O Hf O Hf O O O O O Hf O Hf O O O O O O O Hf O O O Hf Hf Hf O O Hf O Hf Hf O O O Hf Hf Hf O O O O O O Hf Hf Hf O O Hf O O O O O O Hf Be In Be In O O O O O Be O In Be In O O O O", "tags": "000101110101011001100000000101101110000000101101110011000101111110111101122221211211221121212222121122221221211221121212221111222112111211111212111111111111111111", "positions_angstrom": [[1.98, 3.914, 8.241], [7.871, 2.614, 8.359], [5.545, 5.747, 6.863], [4.945, 8.028, 10.612], [4.013, 0.08, 6.283], [1.378, 1.396, 12.284], [3.307, 5.85, 10.043], [2.011, 5.915, 11.039], [9.98, 6.447, 5.482], [8.474, 2.478, 13.709], [4.756, 4.007, 8.631], [5.131, 10.166, 12.151], [0.583, 4.335, 8.971], [6.999, 9.458, 10.452], [4.112, 8.977, 11.627], [0.914, 9.46, 9.221], [7.845, 2.907, 6.744], [10.35, 1.138, 12.651], [2.052, 10.482, 9.785], [8.814, 4.104, 6.223], [8.344, 1.584, 5.909], [6.611, 7.559, 8.54], [1.002, 4.284, 5.828], [5.262, 9.753, 6.899], [1.362, 9.98, 6.707], [8.335, 0.04, 6.431], [10.143, 5.045, 6.322], [8.784, 1.524, 12.482], [5.351, 8.254, 6.276], [6.831, 8.267, 14.733], [7.804, 0.245, 12.601], [2.798, 0.661, 8.535], [8.261, 6.888, 10.957], [6.716, 9.735, 12.055], [2.316, 0.432, 13.22], [9.176, 7.733, 6.12], [5.084, 4.227, 7.061], [10.095, 8.07, 7.417], [2.203, 3.553, 6.653], [0.196, 9.522, 7.772], [6.27, 3.27, 6.494], [4.989, 9.603, 8.486], [3.282, 3.758, 12.552], [9.394, 0.018, 7.686], [8.53, 1.988, 10.94], [4.553, 4.778, 10.038], [2.123, 1.965, 6.348], [6.209, 5.511, 13.78], [6.792, 8.485, 13.099], [4.743, 5.955, 13.551], [6.756, 10.362, 6.77], [8.835, 9.25, 5.502], [5.403, 8.473, 15.489], [3.487, 8.125, 12.822], [10.26, 2.956, 9.144], [2.582, 0.539, 6.936], [6.294, 7.138, 6.993], [2.969, 9.623, 10.74], [7.734, 7.048, 6.312], [5.951, 5.527, 10.322], [8.327, 4.429, 10.205], [7.426, 5.512, 10.987], [4.116, 3.152, 13.808], [2.609, 5.298, 12.478], [1.47, 1.156, 10.694], [10.331, 5.324, 7.924], [4.199, 3.684, 11.206], [0.872, 4.939, 10.424], [8.725, 2.956, 9.684], [1.912, 2.899, 12.52], [3.7, 4.014, 6.245], [5.919, 8.675, 9.495], [7.424, 0.832, 17.76], [1.988, 7.19, 21.852], [5.485, 0.507, 23.38], [0.237, 0.82, 21.554], [5.484, 3.314, 23.318], [2.125, 4.731, 19.178], [8.988, 1.94, 21.848], [5.565, 1.899, 17.708], [4.189, 3.252, 17.857], [1.985, 0.507, 23.375], [3.542, 6.382, 19.02], [7.1, 6.606, 14.673], [5.489, 8.567, 23.326], [5.488, 7.191, 21.857], [10.368, 9.063, 16.789], [1.796, 9.666, 18.542], [3.738, 9.856, 22.952], [1.798, 7.191, 19.801], [0.239, 9.858, 22.95], [8.7, 3.233, 16.147], [3.737, 0.822, 21.56], [8.988, 5.755, 23.378], [5.483, 5.754, 23.38], [7.241, 8.599, 21.375], [2.236, 3.016, 17.963], [0.237, 6.074, 21.558], [8.89, 2.381, 17.999], [4.28, 0.138, 17.572], [1.986, 5.754, 23.373], [3.737, 6.074, 21.558], [1.984, 3.314, 23.313], [7.237, 6.075, 21.565], [3.073, 6.848, 17.13], [3.731, 3.344, 21.363], [0.235, 4.603, 22.942], [2.478, 1.589, 19.578], [0.237, 8.594, 21.372], [8.782, 1.484, 19.835], [0.214, 5.366, 19.524], [3.733, 4.604, 22.944], [5.486, 1.94, 21.851], [7.976, 9.005, 15.482], [4.242, 8.378, 18.797], [7.239, 9.857, 22.956], [6.897, 3.371, 18.389], [1.986, 1.939, 21.844], [7.529, -0.002, 19.565], [1.99, 8.565, 23.321], [8.986, 3.316, 23.316], [0.232, 3.345, 21.359], [1.169, 6.095, 16.083], [3.948, 8.704, 16.788], [0.176, 8.437, 18.741], [9.274, 4.155, 18.964], [7.235, 3.348, 21.365], [7.237, 0.825, 21.566], [8.989, 8.566, 23.33], [9.874, 5.839, 15.235], [0.264, 6.567, 17.873], [7.235, 4.605, 22.949], [7.335, 5.202, 19.252], [3.548, -0.118, 19.472], [5.486, 0.918, 19.684], [8.992, 0.508, 23.377], [8.19, 5.138, 15.844], [0.332, 2.046, 17.996], [5.489, 6.046, 19.603], [9.038, 6.595, 19.84], [1.607, 4.339, 16.529], [3.746, 8.598, 21.37], [8.969, 9.283, 19.18], [8.988, 7.193, 21.858], [8.944, 2.072, 15.108], [3.527, 1.126, 14.848], [3.364, 6.629, 13.493], [0.94, 0.368, 16.811], [7.582, 5.938, 17.481], [2.21, 6.894, 14.548], [9.538, 0.781, 15.757], [5.367, 1.839, 15.605], [1.264, 7.276, 11.38], [5.386, 3.115, 14.752], [2.63, 9.679, 15.572], [1.74, 8.847, 13.822], [9.193, 9.746, 15.915], [9.805, 7.581, 11.97], [2.291, 1.802, 16.271], [7.146, 5.094, 12.534], [6.378, 4.286, 14.857], [10.276, 8.822, 13.407]]}, "run_times": ["melt and quench of 2 cells with the learned potential PET-MAD, 64 runs (162 atoms): 2,107 to 5,176 s each on 4 vCPUs (AMD EPYC, Intel Xeon).", "r²SCAN relaxation, 128 runs (162 atoms): 114 to 849 s each on 16 vCPUs (AMD EPYC, Intel Xeon).", "HSE06 single point, 4 runs (162 atoms): 663 to 802 s each on 16 vCPUs (Intel Xeon)."]}